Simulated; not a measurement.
{"formula": "C18H20MnN4O6S2", "space_group": "P-1", "property": "magnetic ground state among collinear orders", "method": {"name": "r²SCAN+rVV10", "program": "dft", "known_error": "On insulators without a U in our tests, it told rightly whether a magnet has a net moment or is an antiferromagnet in 124 of 135, missed measured ordered moments by 0.4 μB on average, and gave an order to 9 of 22 that really have none. Its competing phases and elements may have used any of our builds. Put on one zero, their energies agreed within 0.13 meV per atom in nine of ten, but about one magnetic run in fifty ended in another state."}, "notes": ["The moments are spins alone, and a site's is that within a sphere whose radius is about 0.4 of its atom's shortest bond.", "Without a U, the gap in r²SCAN+rVV10 of a compound with moments on an open d shell can be several times too narrow."], "caution": "Some of these results are doubtful; see the notes after them.", "values": {"magnetic_order": "ferromagnetic", "kind_of_order_is_decided_in_this_method": false, "net_moment_μB_per_formula_unit": 5.0, "magnetisation_T": 0.12, "site_moments_μB": {"Mn": 4.12}, "list_of_orders": [{"order": "spins opposed in all of the Mn–Mn pairs at 5.32 Å, all at 10.14 Å and all at 10.45 Å", "energy_meV_per_magnetic_atom": -0.5}, {"order": "spins opposed in all of the Mn–Mn pairs at 5.32 Å, none at 10.14 Å and none at 10.45 Å", "energy_meV_per_magnetic_atom": -0.5}, {"order": "spins opposed in none of the Mn–Mn pairs at 5.32 Å, all at 10.14 Å and none at 10.45 Å", "energy_meV_per_magnetic_atom": -0.3}, {"order": "spins opposed in all of the Mn–Mn pairs at 5.32 Å, all at 10.14 Å and none at 10.45 Å", "energy_meV_per_magnetic_atom": -0.3}, {"order": "parallel spins", "energy_meV_per_magnetic_atom": 0}]}, "structure": {"cell": {"a": 5.318, "b": 10.135, "c": 10.454, "alpha": 106.54, "beta": 101.18, "gamma": 103.14}, "sites": [["N", "2i", 0.0267, 0.2981, 0.7087], ["N", "2i", 0.3002, 0.0496, 0.1994], ["H", "2i", 0.0927, 0.8916, 0.5602], ["H", "2i", 0.1281, 0.6406, 0.7267], ["H", "2i", 0.1608, 0.1286, 0.737], ["H", "2i", 0.2068, 0.8163, 0.1988], ["H", "2i", 0.2574, 0.9807, 0.4626], ["H", "2i", 0.2497, 0.4194, 0.6172], ["H", "2i", 0.3184, 0.219, 0.6372], ["H", "2i", 0.3645, 0.6053, 0.0893], ["H", "2i", 0.4056, 0.1763, 0.9705], ["H", "2i", 0.4655, 0.0305, 0.8895], ["Mn", "1a", 0, 0, 0], ["C", "2i", 0.0441, 0.541, 0.7429], ["C", "2i", 0.0614, 0.9388, 0.4785], ["C", "2i", 0.1268, 0.4661, 0.1726], ["C", "2i", 0.1269, 0.1749, 0.6551], ["C", "2i", 0.1157, 0.4208, 0.6831], ["C", "2i", 0.1467, 0.7132, 0.2136], ["C", "2i", 0.1813, 0.3314, 0.0928], ["C", "2i", 0.2299, 0.5968, 0.1544], ["C", "2i", 0.3846, 0.1576, 0.2972], ["O", "2i", -0.0039, 0.2158, 0.0659], ["O", "2i", 0.3261, 0.0724, 0.9145], ["O", "2i", 0.3928, 0.3448, 0.056], ["S", "2i", 0.5006, 0.6938, 0.5713]], "relaxed_in": "r²SCAN+rVV10", "starting_structure": "a measured one from the Crystallography Open Database"}, "ground_state": {"method": "r²SCAN+rVV10", "program": "dft", "energy_above_hull_meV_per_atom": 191}, "notes_on_the_results": {"notes": ["By their coarse meshes of k-points, the list's energies can be several meV off.", "The lowest orders that were compared lie within 1 meV per magnetic atom of each other, so in this method the crystal would order only below about 10 K, if at all, unless other pairs of spins couple more strongly.", "Its volume ends 7% smaller than in the measured structure from which it began. The calculation leaves out thermal and zero-point expansion.", "The magnetic order is undecided, since the lowest states are too close to rank with confidence. One of them has opposed spins and no net moment, and the values are for another.", "No state is clearly lower than this one, of those found from eight collinear starts. The list's distances and energies, per Mn, are from rougher runs with fewer k-points, on the structure relaxed from parallel spins. With the full k-points, and relaxed only where that promised a gain, the best other state lies 0.5 meV per Mn lower. That is so slight that parallel spins are shown by convention. The gap depends on the order: in r²SCAN+rVV10 and on the same k-points, another state, with opposed spins and no net moment, has a gap that is 0.06 eV wider. The list leaves out further states, from −0.2 up.", "Holding a net 1 μB per Mn in place of 5 costs 2.0 eV with no atom moved, so that wasn't relaxed. Holding a net 3 μB per Mn in place of 5 costs 1.5 eV with no atom moved, so that wasn't relaxed."]}}